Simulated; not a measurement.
{"formula": "AgIn2", "space_group": "Cmmm", "property": "Bader charges", "method": {"name": "r²SCAN, with Bader's analysis of the density", "program": "our DFT code", "known_error": "In our tests on over 100 crystals, our DFT code's and VASP's mean charges of an element differed by 0.01 e in the median, and by about 0.3 e at most, in perchlorates, where our DFT code's match a calculation with all the electrons."}, "notes": ["A Bader charge is not an oxidation state: in a salt it's usually smaller, and in an alloy it also counts how the atoms share the space.", "Our own script averages the atoms' charges, and gives any maximum of the density on a bond between two like atoms of a non-metal or metalloid to those atoms.", "Electrons between the atoms, as in an electride, count as an atom's unless the density has a maximum there."], "caution": "The crystal's structure or ground state is in some doubt; see the notes after the results.", "values": {"mean_charges_e": {"Ag": -0.3, "In": 0.15}, "mean_basin_volumes_Å3": {"Ag": 20.3, "In": 23.6}}, "structure": {"cell": {"a": 3.294, "b": 13.131, "c": 3.117}, "sites": [["Ag", "2a", 0, 0, 0], ["In", "4j", 0, 0.3508, 0.5]], "relaxed_in": "r²SCAN", "starting_structure": "a calculated one from the Alexandria database"}, "ground_state": {"method": "r²SCAN", "program": "our DFT code", "energy_above_hull_meV_per_atom": 34, "magnetic_order": "none"}, "notes_on_the_results": {"notes": ["The remaining notes are on the crystal's structure and ground state.", "The crystal's relaxation began in space group C2/m with 3 atoms in the primitive cell, and ended within 0.03 Å of the higher symmetry of space group Cmmm.", "The crystal lies 34 meV per atom above another structure of this formula, one built by analogy with a form of AuIn₂, in space group Fm-3m.", "Another structure of this formula, a measured one (COD 1509415) in space group I4/mcm, lies 15 meV per atom below the crystal."]}, "run_times": {"this_property": ["Our DFT code, r²SCAN single point with Bader charges (3 atoms, 3,264 k-points): 8 s on 16 vCPUs (AMD EPYC)."]}}